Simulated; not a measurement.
{"material": "amorphous SiO₂/largely crystalline HfO₂ with an oxide layer of 75% Dy and 25% Ti", "family": "dipole layers between amorphous silica and largely crystalline hafnia", "design": {"dopant": "Dy", "codopant": "Ti", "share": 25}, "added_cations_1e14_per_cm2": {"Dy": 5.44, "Ti": 1.81}, "method": "Learned potentials made this structure. NEP89 quenched the two films, and PET-MAD relaxed them, and then, with every mass set to 25 u, melted the middle of the stack at 5000 K, held it at 3200 K for 4.5 ps, cooled it to 1400 K in 9 ps and then to 100 K, and relaxed it. r²SCAN in our DFT code at 500 eV (PAW, Γ point, dipole correction) then relaxed it for up to 12 steps, towards 0.12 eV/Å. Atoms tagged 0 stayed where the potentials put them, and those tagged 2 moved as one body. The undoped stacks' and crystalline oxides' values were calculated beforehand in our DFT code, with the same PAW files. A threshold shift is the vacuum step of a blank, which is the same stack with a layer of HfO₂, less this stack's. The learned potential is poor for open 4f shells, so it melted Y in place of Dy, and only the DFT relaxation tells the two apart. There Dy is trivalent, with its 4f electrons held in the core, so their levels are left out of the gap.", "check_against_measurements": "This method missed its check: for six elements, differences between mean shifts were 0.32 V off, where 0.25 was allowed and predicting no change gives 0.44. That supports a large change's direction, and not its size. The other quantities are unchecked. Measured with Dy alone, in other stacks: about −0.25 V from a 1 nm cap, of which an unknown share reached the interface (Van Elshocht et al., Journal of Vacuum Science and Technology B 27, 209, 2009). Measured with Ti alone, in other stacks: about +0.25 V for 1 nm of its oxide (Maeng et al., Applied Physics Letters 96, 082905, 2010).", "limits": "There is no silicon channel, gate metal or fixed charge, and the layer was put at the interface by hand. The potentials have no explicit long-range electrostatics. PET-MAD's energies favour large dipoles more than r²SCAN's do, so it probably exaggerates differences between layers. The slab's free faces can set its gap. The melt's height is fixed by an assumed volume for each oxide, which the added thickness mostly repeats.", "note": "This is one small glass. Its step scatters from glass to glass by 0.6 to 1.2 V, depending on the layer, so only the mean of many is a prediction. A state's shares are as our DFT code divides it among the atoms, and another division would give other shares.", "caution": "Some of these results are doubtful; see the notes after them.", "zero_of_the_shifts": "The blank only adds HfO₂ to HfO₂, which should shift nothing, yet its vacuum step lies 0.26 ± 0.05 V from that of the stack with no layer, for an unknown cause. So the zero of these shifts is unsure by about that much, and those from the blank were mostly more negative than the measured ones. This layer's mean shift is negative from the blank and positive from the stack with no layer, so the calculation doesn't show which way it moves a threshold.", "threshold_shift_of_all_cells_V": {"mean": -0.188, "standard_error": 0.069, "cells": 127, "mean_from_the_stack_with_no_layer": 0.077}, "r2SCAN": {"vacuum_step_hafnia_less_silica_eV": -0.938, "slab_gap_eV": 2.737, "highest_filled_state_shares": {"Si": 0.0, "O": 0.96, "Hf": 0.04, "Dy": 0.0, "Ti": 0.0}, "lowest_empty_state_shares": {"Si": 0.01, "O": 0.24, "Hf": 0.08, "Dy": 0.01, "Ti": 0.67}, "threshold_shift_V": -0.59, "largest_force_left_eV_per_angstrom": 0.117, "dopants": {"Dy": {"effective_coordination_number": 5.64, "oxygen_bond_angstrom": 2.274, "share_of_its_oxygens_on_Si": 0.44, "share_of_its_oxygens_on_Hf": 0.56}, "Ti": {"effective_coordination_number": 4.28, "oxygen_bond_angstrom": 1.853, "share_of_its_oxygens_on_Si": 0.33, "share_of_its_oxygens_on_Hf": 0.56}}, "Si_O_Si_bridges": 39, "oxygens_on_one_Si": 18, "O_O_bonds": 0}, "structure_from_the_learned_potentials": {"cell_angstrom": [10.5, 10.5, 29.0], "elements": "Si O O O O O O O O O Si O Si O O Si Si Si O O O O Si O O O O O Si O O Si O O O Si Si O O O O O O O O Si O Si O O Si Si Si O Si Si Si Si O O Si O O Si O O O Si O O Si O O O Hf Hf Hf O O Hf Hf O O O O Hf O O O Hf O O Hf O O O Hf O O Hf Hf Hf O Hf O O O O Hf O Hf O O O Hf Hf O O O O Hf O Hf O Hf O O O O Hf O O O O O O O Hf O O O O Hf Hf Dy O O O Dy O Dy O O O Ti O Dy O Dy Dy O O Ti O O", "tags": "101111111000101100001001001001001111110001001000101111111000110011000111211211111111222211121212121221211221222221112122212122121222112111211222111111111111111111111", "positions_angstrom": [[4.628, 6.72, 12.422], [1.604, 3.578, 8.563], [8.987, 1.744, 9.48], [4.261, 6.313, 10.898], [8.343, 7.514, 14.304], [8.104, 9.89, 9.962], [6.971, 0.998, 11.936], [6.094, 4.686, 10.173], [5.535, 9.715, 10.595], [5.848, 6.997, 8.926], [1.526, 3.075, 7.03], [8.261, 9.441, 5.299], [9.422, 2.445, 10.841], [1.726, 1.472, 6.965], [7.507, 9.014, 12.287], [0.589, 6.846, 11.216], [8.939, 3.014, 5.945], [4.393, 4.19, 6.972], [9.164, 0.213, 7.422], [5.529, 4.785, 5.914], [3.931, 1.247, 10.07], [5.599, 0.946, 6.128], [9.341, 0.075, 5.804], [1.033, 9.907, 12.752], [7.541, 5.536, 7.483], [2.897, 3.779, 6.367], [4.618, 2.702, 12.18], [0.413, 10.182, 5.543], [8.28, 0.438, 8.743], [4.81, 5.62, 16.238], [4.138, 5.215, 8.205], [7.196, 8.347, 5.931], [1.282, 5.709, 10.29], [6.292, 6.831, 12.708], [0.86, 0.184, 10.138], [0.924, 0.608, 11.714], [1.458, 9.314, 9.446], [6.592, 7.567, 18.001], [1.435, 9.415, 7.783], [3.192, 10.084, 5.894], [8.231, 4.339, 5.242], [10.0, 1.395, 12.005], [5.116, 2.912, 7.668], [6.744, 0.899, 8.457], [8.329, 6.665, 9.691], [7.1, 5.345, 5.924], [7.702, 2.66, 6.969], [7.386, 6.855, 8.427], [2.995, 9.243, 10.002], [7.171, 6.848, 5.244], [1.47, 4.145, 10.036], [5.039, 5.709, 9.537], [3.419, 2.279, 11.205], [2.861, 3.698, 10.709], [4.281, 10.2, 9.703], [7.053, 8.104, 13.528], [7.011, 10.06, 11.172], [1.708, 10.411, 6.526], [7.702, 8.119, 7.461], [9.097, 1.572, 5.153], [4.846, 2.081, 18.827], [5.676, 1.757, 14.479], [4.488, 10.1, 8.123], [6.295, 1.896, 7.266], [0.629, 8.118, 10.174], [2.203, 1.555, 11.997], [5.653, 8.899, 5.949], [4.717, 10.113, 6.514], [10.487, 3.394, 6.456], [9.752, 6.321, 11.998], [3.631, 5.685, 15.104], [4.17, 5.624, 13.56], [4.694, 5.864, 23.846], [2.812, 7.105, 15.18], [10.308, 6.335, 18.249], [6.133, 9.367, 22.32], [8.384, 1.131, 17.485], [0.885, 4.504, 17.885], [1.689, 9.947, 17.446], [0.972, 0.59, 19.117], [7.72, 7.48, 19.772], [3.435, 5.619, 19.267], [9.38, 10.336, 16.123], [1.036, 5.969, 20.142], [2.252, 5.866, 23.795], [0.883, 2.366, 22.314], [9.945, 9.365, 23.846], [5.018, 0.616, 22.028], [8.795, 5.64, 19.445], [2.059, 4.097, 19.6], [1.344, 9.291, 20.097], [10.267, 7.616, 22.032], [0.798, 0.253, 15.736], [5.019, 7.614, 22.033], [1.681, 7.345, 17.86], [10.268, 4.116, 22.03], [5.411, 9.438, 18.643], [2.252, 2.366, 23.788], [10.304, 4.472, 14.799], [8.799, 4.114, 23.423], [6.136, 2.365, 22.325], [7.466, 4.049, 19.623], [9.945, 5.865, 23.846], [2.412, 7.545, 19.8], [0.892, 8.626, 15.196], [5.018, 4.114, 22.032], [2.294, 0.613, 21.833], [4.272, 7.933, 19.31], [0.884, 5.866, 22.32], [2.253, 9.369, 23.793], [3.546, 4.113, 23.42], [7.504, 2.368, 23.802], [7.546, 4.111, 21.839], [4.385, 0.543, 19.108], [1.052, 3.516, 16.075], [5.136, 6.08, 18.316], [7.546, 0.621, 21.839], [0.953, 1.769, 17.211], [7.545, 7.615, 21.838], [4.694, 9.364, 23.844], [3.546, 0.614, 23.418], [1.058, 2.382, 20.127], [6.133, 5.864, 22.322], [3.521, 3.004, 18.851], [3.548, 7.614, 23.422], [7.503, 9.369, 23.793], [9.632, 0.354, 18.834], [2.296, 4.117, 21.834], [6.611, 9.19, 20.177], [8.798, 7.615, 23.422], [9.947, 2.364, 23.843], [10.267, 0.615, 22.028], [8.454, 2.748, 18.642], [5.942, 2.587, 19.969], [4.694, 2.363, 23.847], [0.609, 1.961, 14.708], [5.442, 2.011, 17.28], [2.347, 8.687, 13.607], [7.504, 5.866, 23.795], [4.223, 8.898, 16.937], [6.274, 5.934, 20.138], [2.296, 7.615, 21.838], [0.883, 9.366, 22.318], [8.799, 0.615, 23.423], [10.324, 6.632, 14.293], [2.906, 10.122, 15.019], [6.314, 8.904, 14.723], [9.624, 6.598, 16.446], [9.198, 2.83, 13.93], [4.089, 8.193, 12.804], [6.303, 3.531, 15.947], [7.05, 3.825, 13.783], [8.239, 2.419, 15.893], [9.216, 8.058, 18.601], [2.455, 8.503, 16.606], [8.37, 3.31, 11.706], [5.092, 0.006, 15.59], [1.441, 7.15, 12.611], [7.751, 5.469, 11.324], [8.209, 8.384, 16.475], [2.68, 4.397, 15.408], [6.408, 4.565, 17.966], [6.215, 2.414, 12.883], [6.854, 10.224, 17.304], [0.176, 3.431, 10.663]]}, "structure_after_r2SCAN": {"cell_angstrom": [10.5, 10.5, 29.0], "elements": "Si O O O O O O O O O Si O Si O O Si Si Si O O O O Si O O O O O Si O O Si O O O Si Si O O O O O O O O Si O Si O O Si Si Si O Si Si Si Si O O Si O O Si O O O Si O O Si O O O Hf Hf Hf O O Hf Hf O O O O Hf O O O Hf O O Hf O O O Hf O O Hf Hf Hf O Hf O O O O Hf O Hf O O O Hf Hf O O O O Hf O Hf O Hf O O O O Hf O O O O O O O Hf O O O O Hf Hf Dy O O O Dy O Dy O O O Ti O Dy O Dy Dy O O Ti O O", "tags": "101111111000101100001001001001001111110001001000101111111000110011000111211211111111222211121212121221211221222221112122212122121222112111211222111111111111111111111", "positions_angstrom": [[4.698, 6.52, 12.362], [1.604, 3.578, 8.563], [9.02, 1.717, 9.461], [4.254, 6.23, 10.841], [8.463, 7.186, 14.102], [8.127, 9.804, 9.88], [7.089, 0.843, 11.843], [6.124, 4.643, 10.088], [5.542, 9.615, 10.576], [5.848, 6.997, 8.926], [1.526, 3.075, 7.03], [8.261, 9.441, 5.299], [9.468, 2.373, 10.832], [1.726, 1.472, 6.965], [7.547, 8.827, 12.188], [0.59, 6.757, 11.07], [8.939, 3.014, 5.945], [4.393, 4.19, 6.972], [9.164, 0.213, 7.422], [5.529, 4.785, 5.914], [3.905, 1.157, 10.09], [5.599, 0.946, 6.128], [9.341, 0.075, 5.804], [1.077, 9.75, 12.69], [7.541, 5.536, 7.483], [2.897, 3.779, 6.367], [4.636, 2.638, 12.13], [0.413, 10.182, 5.543], [8.28, 0.438, 8.743], [4.807, 5.189, 16.063], [4.138, 5.215, 8.205], [7.196, 8.347, 5.931], [1.294, 5.668, 10.114], [6.365, 6.613, 12.588], [0.916, 0.14, 10.13], [0.963, 0.508, 11.718], [1.471, 9.269, 9.424], [6.613, 7.026, 17.768], [1.435, 9.415, 7.783], [3.192, 10.084, 5.894], [8.231, 4.339, 5.242], [10.023, 1.28, 11.961], [5.116, 2.912, 7.668], [6.744, 0.899, 8.457], [8.343, 6.642, 9.673], [7.1, 5.345, 5.924], [7.702, 2.66, 6.969], [7.386, 6.855, 8.427], [3.005, 9.146, 9.989], [7.171, 6.848, 5.244], [1.482, 4.096, 10.034], [5.06, 5.682, 9.5], [3.405, 2.204, 11.214], [2.845, 3.627, 10.73], [4.282, 10.124, 9.702], [7.169, 7.853, 13.406], [7.051, 9.903, 11.102], [1.708, 10.411, 6.526], [7.702, 8.119, 7.461], [9.097, 1.572, 5.153], [4.809, 1.495, 18.583], [5.652, 1.361, 14.265], [4.488, 10.1, 8.123], [6.295, 1.896, 7.266], [0.601, 8.074, 10.097], [2.213, 1.478, 12.041], [5.653, 8.899, 5.949], [4.717, 10.113, 6.514], [10.487, 3.394, 6.456], [9.805, 6.166, 11.872], [3.664, 5.253, 14.899], [4.274, 5.328, 13.391], [4.696, 5.253, 23.599], [2.72, 6.591, 14.984], [10.304, 5.799, 18.016], [6.135, 8.756, 22.072], [8.424, 0.627, 17.315], [0.91, 4.001, 17.622], [1.695, 9.419, 17.268], [1.057, 0.006, 18.947], [7.73, 6.912, 19.537], [3.432, 5.043, 19.069], [9.419, 9.884, 15.941], [1.015, 5.385, 19.898], [2.254, 5.255, 23.548], [0.884, 1.756, 22.067], [9.947, 8.755, 23.599], [5.02, 0.006, 21.781], [8.77, 5.074, 19.153], [2.035, 3.52, 19.357], [1.343, 8.68, 19.878], [10.269, 7.006, 21.784], [0.842, -0.157, 15.57], [5.021, 7.004, 21.785], [1.68, 6.813, 17.649], [10.27, 3.506, 21.783], [5.424, 8.871, 18.405], [2.254, 1.756, 23.54], [10.416, 4.084, 14.648], [8.8, 3.504, 23.176], [6.138, 1.755, 22.077], [7.452, 3.481, 19.402], [9.947, 5.255, 23.598], [2.42, 6.94, 19.576], [0.957, 8.225, 15.014], [5.02, 3.504, 21.784], [2.296, 0.003, 21.585], [4.258, 7.366, 19.036], [0.885, 5.256, 22.073], [2.254, 8.759, 23.545], [3.548, 3.503, 23.173], [7.505, 1.758, 23.555], [7.548, 3.501, 21.592], [4.354, -0.044, 18.871], [1.186, 3.042, 15.84], [5.129, 5.544, 18.129], [7.548, 0.01, 21.592], [1.132, 1.3, 17.009], [7.547, 7.005, 21.591], [4.695, 8.754, 23.596], [3.548, 0.003, 23.17], [1.06, 1.82, 19.902], [6.134, 5.254, 22.074], [3.504, 2.436, 18.623], [3.549, 7.004, 23.174], [7.505, 8.758, 23.545], [9.723, -0.168, 18.597], [2.298, 3.507, 21.586], [6.582, 8.592, 19.953], [8.799, 7.004, 23.175], [9.948, 1.754, 23.596], [10.269, 0.004, 21.781], [8.53, 2.228, 18.479], [5.94, 1.978, 19.691], [4.696, 1.752, 23.599], [0.548, 1.542, 14.555], [5.328, 1.436, 17.008], [2.375, 8.444, 13.458], [7.505, 5.256, 23.547], [4.233, 8.397, 16.676], [6.272, 5.366, 19.914], [2.297, 7.005, 21.59], [0.885, 8.755, 22.071], [8.8, 0.005, 23.175], [10.45, 6.257, 14.13], [2.923, 9.831, 14.878], [6.464, 8.579, 14.654], [9.654, 6.164, 16.22], [9.164, 2.515, 13.872], [4.196, 7.973, 12.848], [6.234, 3.049, 15.796], [7.03, 3.516, 13.764], [8.186, 1.962, 15.76], [9.244, 7.526, 18.424], [2.452, 7.985, 16.429], [8.388, 3.199, 11.684], [5.096, -0.37, 15.45], [1.51, 6.966, 12.422], [7.805, 5.333, 11.24], [8.252, 7.943, 16.297], [2.821, 3.875, 15.116], [6.373, 3.991, 17.773], [6.22, 2.19, 12.777], [6.892, 9.747, 17.18], [0.199, 3.388, 10.688]]}, "notes_on_the_results": {"known_limit": "Where our DFT code holds a lanthanide's 4f shell in the core, it uses pslibrary's PAW files with an added f projector. That projector was set by agreement with VASP, so a repeat in VASP isn't wholly independent. "}, "run_times": ["melt and quench of 2 cells with the learned potential PET-MAD, 64 runs (165 atoms): 1,990 to 5,839 s each on 4 vCPUs (AMD EPYC, Intel Xeon).", "r²SCAN relaxation in our DFT code, 128 runs (165 atoms): 114 to 1,464 s each on 16 vCPUs (AMD EPYC, Intel Xeon).", "HSE06 single point in our DFT code, 4 runs (165 atoms): 517 to 882 s each on 16 vCPUs (AMD EPYC)."]}